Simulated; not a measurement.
{"formula": "Ba3Pt3Zn", "space_group": "Cmcm", "property": "optical response and colour of a metal", "method": {"name": "r²SCAN", "program": "dft", "known_error": "In our tests on 21 metals, its reflectance near 633 nm missed the measured one by 4 percentage points in the median, but by 19 to 28 in copper, TiN and AuAl₂, and in an earlier test by 38 in VN."}, "notes": ["The spectrum is that of independent particles, without local fields or spin–orbit coupling. The free electrons' damping isn't calculated, but taken as 0.1 eV. The transitions between bands are smeared by 0.1 eV, and their lifetimes, which would smooth peaks and dips, are left out.", "A reflectance is a flat surface's at normal incidence, and the colour is that of its mirror reflection in daylight. They and ε are means over polarisations. The film is free-standing and has that mean ε, and the sunlight is AM1.5G. The sphere is far smaller than the wavelength, and a value for a range is a mean over photon energy. The dip is the lowest clear local minimum from 390 to 750 nm, and its place is only rough.", "The lowest plasmon is taken as the first energy at which ε₁ rises through zero with an ε₂ under 2, or under 5 if that zero is sharp. The strongest peak of energy loss can lie far higher. Over 8 eV ε₁ often grazes zero, so the plasmon can be many eV wide, and another zero could have counted. Its energy hasn't been tested against measurement."], "structure": {"cell": {"a": 4.489, "b": 11.458, "c": 14.803}, "sites": [["Ba", "4c", 0, -0.0042, 0.25], ["Ba", "8f", 0, 0.2758, 0.1059], ["Pt", "4c", 0, 0.6822, 0.25], ["Pt", "8f", 0, 0.4339, 0.5791], ["Zn", "4a", 0, 0, 0]], "relaxed_in": "r²SCAN", "starting_structure": "a guess, made by putting other elements into a known structure and scaling its cell"}, "values": {"unscreened_plasma_energy_of_free_electrons_eV": 2.64, "least_unscreened_plasma_energy_over_polarisations_eV": 1.92, "polarisation_of_plasmon_and_onset": "along c", "lowest_plasmon_eV": 10.17, "interband_onset_eV": null, "reflectance_percent": {"450 nm": 40, "550 nm": 43, "633 nm": 41, "650 nm": 42}, "permittivity_at_633_nm": {"ε1": 1.7, "ε2": 11}, "dip_in_reflectance": {"wavelength_nm": 600, "reflectance_percent": 39}, "interband_ε2": {"0.5 eV": 64, "0.75 eV": 35, "1 eV": 19, "1.25 eV": 17, "1.5 eV": 13, "2 eV": 11, "3 eV": 9.6, "5 eV": 5.8}, "colour_CIELAB": {"L*": 71, "a*": -4, "b*": 2, "C*": 5}, "sunlight_absorbed_by_an_opaque_piece_percent": 51, "daylight_through_a_10_nm_film_percent": 36, "width_of_hyperbolic_range_eV": 0.0, "absorption_of_a_small_sphere_in_water_um2_per_um3": {"400 to 700 nm": 19, "700 to 1350 nm": 8.9}, "mean_interband_ε2_from_800_to_2500_nm": 27}, "ground_state": {"method": "r²SCAN", "program": "dft", "energy_above_hull_meV_per_atom": 54, "magnetic_order": "none"}, "notes_on_the_results": {"notes": ["The free electrons' plasma energy is 2.64 eV (2.9 along a, 1.9 along b and 3.0 along c). The plasmon is given for light polarised along c, where the crystal conducts best. That polarisation's ε₁ first rises through zero at 1.41 eV, but with an ε₂ of 19 that is too damped to count as a plasmon. The lowest zero that is sharp, or has little loss, is the plasmon at 10.17 eV.", "For light polarised along c, the ε₂ of the transitions between bands is already over 1 at 0.3 eV, the lowest energy that is looked at, so no onset is given. A clear window, in which it stays under 1 just above the plasmon, is looked for only where the plasmon lies under 5 eV.", "At 633 nm, by axis, ε is 1.7 + 9.3i along a, 5.6 + 8.7i along b and −2.3 + 15i along c. Depending on the polarisation, it reflects 38% along a, 33% along b and 52% along c, a contrast of 19 points.", "The absorption of a small sphere of it in water has no strong, clear peak between 0.5 and 5 eV, but rises to 79 μm² per μm³ by 5 eV. The sphere's plasmon needs ε₁ near −3.5 and a small ε₂.", "From 5.76 eV to 7.38 eV, ε₁ is negative for one polarisation and positive for another, and that is the widest of several such stretches. But to count as hyperbolic it has to be larger in size than ε₂ in both, and no such range is 0.05 eV wide. Within that stretch it comes nearest at 6.44 eV, where ε is −0.99 + 2.7i along a, −0.39 + 4.0i along b and 0.69 + 3.3i along c."]}, "run_times": {"this_property": ["r²SCAN single point with independent-particle optics (14 atoms, 160 k-points, 40-point k-mesh for the optics, 262 bands, k·p interpolation between the k-points): 4.0 min on 4 vCPUs (Intel Xeon)."]}}